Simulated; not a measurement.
{"material": "amorphous In₂₀As₈Te₇₂", "nominal_atomic_percent": {"As": 8.0, "In": 20.0, "Te": 72.0}, "how_its_cells_were_made": "A learned potential (a NEP) cooled 6 melts of about 100 atoms (starting temperature 1200 K) at 0.7 K/ps, under 0.3 GPa, and another, PET-MAD, annealed them. VASP, in r²SCAN+rVV10 without spin, then relaxed each glass's atoms and volume at 0 K. The melts were cooled under a load, which was chosen to bring six trial glasses near their measured densities. So fast a quench leaves more disorder than a real glass has, and the composition may really crystallise or unmix.", "cell": "Number 5 of 6. One cell's values scatter about the glass's.", "atoms_in_the_cell": {"As": 8, "In": 20, "Te": 72}, "structure": {"method": "A learned potential's quench, last relaxed in r²SCAN+rVV10 by our DFT code.", "cubic_cell_side_angstrom": 15.135, "positions_angstrom": {"As": [[7.87, 0.67, 1.15], [13.9, 1.15, 8.08], [3.7, 3.09, 4.78], [4.85, 5.09, 3.8], [11.68, 2.23, 8.77], [12.28, 9.71, 3.59], [15.05, 9.96, 10.54], [5.42, 3.66, 8.47]], "In": [[0.98, 15.04, 0.1], [9.28, 8.41, 0.51], [9.7, 7.65, 5.16], [5.15, 1.93, 13.93], [0.52, 6.68, 8.17], [14.06, 13.01, 12.68], [5.52, 5.91, 0.2], [9.18, 2.2, 12.67], [8.68, 14.04, 7.89], [6.33, 11.43, 9.17], [9.09, 5.2, 8.16], [14.24, 5.24, 12.52], [12.1, 14.71, 5.31], [0.65, 0.56, 4.46], [2.58, 4.16, 10.9], [7.52, 11.6, 13.41], [4.52, 13.88, 6.18], [9.7, 4.41, 1.4], [3.95, 11.5, 3.57], [0.19, 12.46, 6.6]], "Te": [[13.58, 2.05, 5.52], [13.04, 13.78, 7.89], [2.13, 13.84, 10.74], [8.65, 1.06, 3.7], [1.54, 1.76, 2.13], [0.52, 9.65, 5.83], [9.92, 13.02, 14.1], [4.73, 8.75, 15.07], [11.21, 6.28, 14.98], [8.72, 11.08, 10.65], [1.9, 14.87, 6.83], [4.6, 14.19, 3.39], [14.58, 4.05, 1.43], [5.68, 7.01, 7.07], [5.69, 2.21, 6.24], [14.41, 13.27, 3.91], [12.71, 11.72, 1.78], [4.58, 10.27, 11.0], [1.52, 11.66, 9.1], [5.94, 2.38, 1.46], [10.05, 9.39, 7.37], [6.01, 9.88, 2.34], [11.81, 11.1, 5.77], [4.23, 6.54, 10.59], [1.92, 5.02, 13.56], [2.95, 8.05, 8.6], [7.78, 5.64, 5.65], [13.61, 8.0, 12.62], [12.82, 11.31, 10.87], [8.86, 5.0, 12.6], [8.27, 12.65, 5.45], [10.51, 14.16, 3.08], [5.01, 12.46, 12.56], [2.53, 7.64, 12.75], [13.44, 6.85, 1.48], [4.01, 7.42, 4.71], [7.29, 8.71, 13.53], [8.33, 7.63, 9.44], [0.41, 5.44, 5.66], [4.16, 10.99, 6.36], [1.33, 10.44, 3.16], [7.66, 6.3, 1.91], [12.02, 6.05, 4.84], [10.11, 1.86, 0.24], [4.07, 2.01, 10.04], [3.35, 4.96, 1.65], [5.82, 4.59, 12.92], [7.13, 0.32, 12.74], [11.61, 1.4, 11.33], [7.46, 11.94, 1.2], [14.87, 0.05, 11.02], [10.71, 7.95, 11.01], [2.22, 3.71, 6.84], [11.84, 5.26, 7.52], [2.46, 1.36, 13.23], [11.26, 10.63, 14.63], [10.01, 1.18, 6.9], [0.14, 8.76, 14.78], [1.28, 11.3, 13.38], [13.39, 14.42, 14.97], [9.68, 9.62, 3.13], [2.27, 7.91, 2.13], [9.85, 13.59, 10.39], [2.34, 12.58, 0.44], [15.11, 4.41, 9.85], [7.1, 10.38, 6.54], [5.9, 14.19, 8.68], [7.78, 3.05, 9.4], [13.4, 3.15, 14.24], [13.92, 8.86, 8.43], [11.34, 5.24, 11.1], [10.34, 3.55, 3.99]]}}, "density": {"method": "The volume that VASP's r²SCAN+rVV10 gave after the learned potential's quench.", "known_error": "It was about 4% under the measured density in 32 chalcogenide glasses and films.", "g_per_cm3": 5.79}, "thermal_conductivity": {"method": "Calculated by the harmonic theory of Allen and Feldman, in r²SCAN+rVV10 without spin, by our plane-wave PAW DFT code. That relaxed the cell's atoms again at its volume, to 0.003 eV/Å, and found its force constants by perturbation theory, at 300 eV and Γ. They were interpolated to 4×4×4 wavevectors, with the long-ranged forces of the Born charges. A mode's diffusivity sums its couplings to the others by the heat flux, and we gave that sum's delta function a Gaussian's standard deviation of 0.27 meV, which is four spacings of the lower half of the modes. The modes have Bose–Einstein statistics, and the structure is frozen at every temperature. Anharmonicity, the long free paths of sound waves, any electrons' heat and a film's interfaces are left out.", "known_error": "It usually reads low, and it failed its check on changes. For about 35 chalcogenide glasses and films at room temperature, it gave a median of about 0.75 of the measured value, and 0.6 to 1.15 for eight in ten. Most bulk selenides read about 0.7, as did Ge₂Sb₂Te₅, the best-measured film, while one laboratory's films and two Te-rich glasses mostly read high. It followed the changes among bulk Ge–Ga–Se glasses, but among like tellurides it did worse than assuming none. Other temperatures are unchecked, and many such glasses soften or crystallise below 600 K.", "at_300_k_w_per_m_k": 0.137, "along_x_y_and_z_at_300_k_w_per_m_k": [0.15, 0.122, 0.141], "by_temperature_w_per_m_k": {"100 K": 0.13, "150 K": 0.134, "200 K": 0.136, "250 K": 0.137, "300 K": 0.137, "400 K": 0.138, "500 K": 0.138, "600 K": 0.138}}, "dielectric_response": {"method": "Perturbation theory in r²SCAN+rVV10 by our DFT code, on one shifted k-point, with the ions' part from the harmonic modes at Γ. One soft mode can dominate that part in a cell.", "known_error": "These weren't checked against measurements, and defect levels in a quenched cell's gap can inflate them. In 99 chalcogenide cells the electronic constant was a median 6% above that of a method in VASP, and the static one 9%. In this cell, the program warned that the k-points may be too few for this response.", "electronic_dielectric_constant": 15.1, "static_dielectric_constant": 32.5, "mean_born_charges_e": {"As": 1.16, "In": 2.97, "Te": -0.95}}, "run_times": ["r²SCAN+rVV10 relaxation, perturbation theory with a field and Allen–Feldman sums in our DFT code (100 atoms): 3,196 s on 16 vCPUs (AMD EPYC)."]}